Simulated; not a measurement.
{"material": "amorphous C₆₇H₃₃ at 2.518 g/cm³", "nominal_atomic_percent": {"C": 67.0, "H": 33.0}, "how_its_cells_were_made": "Learned potentials (NEPs) cooled 6 melts of about 129 atoms (starting temperature 4000 K) at 8.8 to 35 K/ps, at the stated density. Of several coolings of each, the amorphous one of lowest energy was annealed by the learned potential PET-MAD. The amorphous ones were 6 from NEP89. VASP, in r²SCAN+rVV10 without spin, then relaxed each glass's atoms at 0 K. Springs hindered gas molecules from forming while it was hot. The density is an input. So fast a quench leaves far more dangling bonds than a real film has, and the composition may really crystallise or unmix.", "cell": "Number 5 of 6. One cell's values scatter about the glass's.", "atoms_in_the_cell": {"C": 88, "H": 44}, "structure": {"method": "A learned potential's quench, last relaxed in r²SCAN+rVV10 by our DFT code.", "cubic_cell_side_angstrom": 8.989, "positions_angstrom": {"C": [[0.91, 0.45, 4.42], [2.78, 0.07, 7.62], [3.36, 4.7, 7.73], [4.14, 3.56, 4.6], [8.97, 5.59, 4.33], [5.48, 6.41, 2.83], [7.27, 0.24, 4.43], [2.71, 8.82, 1.05], [7.91, 0.34, 6.9], [5.38, 5.62, 0.27], [7.43, 3.8, 3.73], [4.5, 1.25, 8.91], [0.8, 3.78, 3.0], [2.26, 8.56, 6.33], [8.36, 1.71, 2.72], [8.33, 4.05, 0.47], [5.91, 8.04, 6.24], [3.05, 8.0, 4.09], [5.94, 2.08, 3.11], [7.91, 6.81, 0.8], [1.83, 7.13, 6.53], [1.74, 8.8, 2.12], [5.58, 6.98, 5.22], [7.13, 8.08, 3.46], [8.2, 0.52, 1.75], [7.49, 0.24, 8.28], [3.97, 0.37, 1.04], [5.27, 1.37, 5.39], [4.85, 3.3, 1.24], [5.13, 4.65, 4.57], [4.66, 5.33, 3.29], [3.52, 8.39, 5.51], [8.72, 4.4, 3.75], [4.85, 2.53, 2.4], [2.68, 2.6, 0.56], [1.22, 3.19, 7.05], [4.98, 5.66, 5.77], [1.21, 6.73, 7.62], [5.87, 0.96, 4.09], [0.95, 7.82, 8.55], [1.84, 3.34, 3.9], [0.11, 1.92, 8.83], [6.41, 8.35, 8.7], [7.2, 2.63, 2.98], [4.74, 0.18, 6.14], [6.73, 7.65, 1.02], [0.41, 3.04, 0.72], [2.98, 4.02, 3.95], [6.02, 7.15, 3.88], [5.9, 4.29, 0.92], [2.46, 6.5, 4.24], [5.79, 7.46, 7.66], [0.16, 0.98, 6.66], [6.97, 8.68, 2.07], [4.09, 2.27, 5.35], [1.13, 0.41, 5.73], [7.7, 6.18, 8.42], [6.56, 4.36, 4.63], [3.68, 2.29, 6.83], [8.19, 6.02, 5.47], [6.23, 6.04, 8.01], [3.55, 5.35, 6.32], [6.7, 3.01, 7.87], [0.48, 2.58, 2.17], [0.88, 5.36, 7.96], [8.65, 5.09, 8.46], [1.74, 3.68, 0.38], [2.09, 0.11, 3.52], [0.43, 8.59, 1.74], [8.22, 0.92, 0.27], [1.84, 4.24, 7.96], [3.86, 5.57, 8.91], [8.56, 1.11, 4.1], [5.54, 6.76, 1.37], [6.02, 5.15, 6.8], [0.32, 7.43, 0.85], [7.2, 4.93, 5.83], [7.18, 8.76, 5.88], [4.01, 0.89, 7.45], [3.16, 5.42, 3.4], [2.19, 8.61, 8.73], [0.51, 2.07, 7.5], [4.21, 3.41, 7.73], [2.37, 6.07, 5.69], [4.08, 2.75, 0.12], [0.99, 6.53, 3.81], [5.62, 3.74, 7.18], [6.97, 3.45, 0.28]], "H": [[4.71, 7.47, 7.83], [6.98, 2.55, 0.91], [3.83, 7.44, 5.89], [7.9, 4.18, 6.22], [8.27, 4.6, 1.41], [4.66, 7.41, 1.22], [1.21, 4.56, 2.38], [3.41, 4.41, 5.81], [0.62, 7.5, 4.11], [2.59, 2.37, 6.84], [1.7, 2.41, 4.42], [8.07, 6.91, 7.7], [1.92, 4.52, 1.03], [4.51, 0.39, 1.97], [6.36, 4.61, 1.85], [1.34, 1.93, 2.21], [6.46, 1.96, 7.83], [3.5, 6.59, 8.76], [5.63, 3.3, 6.2], [5.2, 0.19, 3.71], [2.75, 1.0, 3.51], [8.52, 1.93, 4.83], [3.4, 5.24, 0.84], [4.68, 4.56, 2.54], [6.14, 0.37, 2.03], [7.89, 6.08, 1.6], [7.61, 3.07, 7.29], [2.76, 5.52, 2.4], [7.87, 7.07, 5.43], [3.3, 1.7, 4.86], [0.3, 8.48, 8.02], [3.86, 7.93, 3.38], [8.9, 6.04, 6.28], [6.08, 1.78, 5.99], [1.61, 5.28, 5.68], [0.97, 6.63, 1.23], [3.94, 2.0, 2.62], [2.24, 1.76, 0.04], [8.03, 7.47, 3.43], [1.23, 3.38, 5.99], [2.72, 2.33, 1.59], [0.98, 6.48, 2.74], [5.56, 1.36, 0.01], [5.58, 8.91, 0.05]]}}, "density": {"method": "It's an input.", "g_per_cm3": 2.52}, "pressure": {"method": "The static pressure at that density, in r²SCAN+rVV10 by our DFT code.", "known_error": "It was within 1.5 GPa of VASP's in 19 films. It depends on the quench, and isn't a prediction of a deposited film's stress.", "caution": "Some of these results are doubtful; see the notes after them.", "gpa": 19.2, "notes_on_the_results": {"caution": ["At this density the quenched network is strongly compressed, so the values below aren't those of a film that is free of stress."]}}, "thermal_conductivity": {"method": "Calculated by the harmonic theory of Allen and Feldman, in r²SCAN+rVV10 without spin, by our plane-wave PAW DFT code. That relaxed the cell's atoms again at its volume, to 0.003 eV/Å, and found its force constants by perturbation theory, at 500 eV and the k-point (¼, ¼, ¼). They were interpolated to 4×4×4 wavevectors. The long-ranged forces of the Born charges are left out in this cell, where the filled and empty levels at that k-point, which may be a defect's, lie within 0.5 eV, and the levels there are smeared by 0.05 eV. A mode's diffusivity sums its couplings to the others by the heat flux, and we gave that sum's delta function a Gaussian's standard deviation of 2.8 meV, which is four spacings of the lower half of the modes. The modes have Bose–Einstein statistics, and the structure is frozen at every temperature. Anharmonicity, the long free paths of sound waves, any electrons' heat and a film's interfaces are left out.", "known_error": "It failed its check, and can read far too low. For 17 films of silicon nitride, silicon and carbon at room temperature, it gave a median 0.7 of the measured value, and 0.4 to 1.0 for eight in ten. It told them apart no better than one constant does. Hydrogenated silicon came out at a third of the measured value, and a bulk diamond-like carbon at under a tenth. Three carbon films read 0.8 to 1.5 at room temperature, and 0.4 to 0.9 at 100 K.", "cautions": ["Some of these results are doubtful; see the notes after them."], "at_300_k_w_per_m_k": 1.68, "along_x_y_and_z_at_300_k_w_per_m_k": [1.68, 1.64, 1.73], "by_temperature_w_per_m_k": {"100 K": 0.411, "150 K": 0.758, "200 K": 1.1, "250 K": 1.41, "300 K": 1.68, "400 K": 2.1, "500 K": 2.39, "600 K": 2.6}, "notes_on_the_results": {"cautions": ["In this cell, halving or doubling the Gaussian changes the value at 300 K by 11%.", "In this cell, halving or doubling the Gaussian changes the value at 100 K by 34%."]}}, "run_times": ["r²SCAN+rVV10 relaxation, perturbation theory and Allen–Feldman sums in our DFT code (132 atoms): 311 s on 16 vCPUs (AMD EPYC)."]}